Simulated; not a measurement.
{"formula": "KNdS2", "space_group": "R-3m", "property": "point defect", "of": {"defect": "P on S's site"}, "method": {"name": "r²SCAN+rVV10 supercell at one k-point, searched from several starting structures in PBEsol, corrected for its size, and set against HSE06's band edges", "program": "VASP 6.6.1, with our DFT code for the band edges and the permittivity, and pydefect 0.10.1 for the correction", "known_error": "Twenty-four acceptors' levels were 0.26 eV from measured ones on average, and mostly too deep, and localised holes were up to 0.8 eV too deep; formation energies were 0.5 eV off for Schottky and Frenkel pairs, nearly all in halides, and a like calculation of neutral oxygen vacancies was 0.8 eV off."}, "notes": ["Charges from +3 to −1 were calculated, in a supercell of 48 atoms whose images lie 11.3 Å apart. There, at one mean-value k-point, away from Γ, VASP relaxed 22 defect structures with PBEsol, and then, with r²SCAN+rVV10, the best at each charge that the defect held. A relaxation stops, often at its first step in the second functional, once it is predicted to gain under 4 meV more in the first or 8 meV in the second, and that gain is counted. One that runs out of steps may have up to 50 meV left. The size correction (after Kumagai and Oba) uses a static permittivity of 7.2 to 14.5 by axis.", "The remaining notes are on the crystal's structure and ground state.", "Nd is calculated as trivalent, with its 4f electrons held in the core, so their moment and levels are left out. Its PAW file is pslibrary's, regenerated with an added f projector that was set by agreement with VASP.", "The gap in r²SCAN+rVV10 is usually too narrow, but the 4f levels that are left out, above all Pr's and Tb's, can really lie inside a wide gap, and make the real one narrower still."], "caution": "Some of these results are doubtful; see the notes after them.", "structure": {"cell": {"a": 4.17, "c": 21.857}, "sites": [["K", "3a", 0, 0, 0], ["Nd", "3b", 0, 0, 0.5], ["S", "6c", 0, 0, 0.237]], "relaxed_in": "r²SCAN+rVV10", "starting_structure": "a measured one from the Crystallography Open Database"}, "values": {"host_band_gap_eV": 3.13, "stable_charges": [3, 0, -1], "further_charges_may_be_stable": true, "transition_levels": [{"charges": "+3/0", "above_valence_band_eV": null, "below_conduction_band_eV": null}, {"charges": "0/-1", "above_valence_band_eV": 1.49, "below_conduction_band_eV": 1.64, "kind": "hole localised at the defect"}], "formation_energy_with_fermi_level_at_valence_band_top_eV": {"+3": -0.69, "+2": 0.05, "+1": 0.87, "0": 1.46, "-1": 2.95}, "formation_energy_with_fermi_level_in_mid_gap_eV": 1.39, "growth_for_these_energies": {"favours_the_defect": "most", "chemical_potentials_from_elements_at_0_K_eV": {"P": -0.45, "S": -2.37}, "in_equilibrium_with": ["solid K₂S from the Materials Project", "solid K₂P₃ from the Materials Project", "solid NdP from the Materials Project"]}, "unpaired_electrons": {"+3": 0, "0": 1, "-1": 0}, "capture_of_a_carrier": {"charge_before": 0, "captures": "electron", "zero_phonon_line_eV": 1.64, "relaxation_energy_eV": 0.52, "mean_phonon_energy_meV": 26, "huang_rhys_factor": 20.2, "classical_barrier_to_nonradiative_capture_eV": 0.6, "emission_peak_if_radiative_eV": 1.12, "emission_width_at_300_K_eV": 0.4}}, "ground_state": {"method": "r²SCAN+rVV10", "program": "our DFT code", "energy_above_hull_meV_per_atom": 0, "magnetic_order_without_4f_moments": "none"}, "notes_on_the_results": {"notes": ["Aligned by the mean electrostatic potential, HSE06's valence-band top lies 0.37 eV below r²SCAN+rVV10's, and its conduction-band bottom 0.21 eV above r²SCAN+rVV10's, whose gap is 2.55 eV with the supercell's settings. The 4f electrons of Nd are held in the core, so any band edge, level or trapping that they would bring is left out. Unless it is said below, a deep level stays put while those edges move, so its depth changes by that edge's shift.", "The level (+3/0) isn't settled, since if the localised hole comes out too deep, it comes out too near the valence band. The crossing (+3/−1) doesn't depend on that, and lies 0.91 eV above the valence-band top. At the level (0/−1) the hole is localised on a single P (one with 3 K and 3 Nd neighbours). Its energy is taken from the orbital that it empties, in the distorted cell with that orbital filled, since r²SCAN would spread it out, and moves with the valence-band top from r²SCAN to HSE06.", "At a charge of −1, it has 3 Nd at 2.80 Å and 3 K at 3.19 Å, where S had 3 Nd at 2.86 Å and 3 K at 3.20 Å. At a charge of +3, it has 2 S at 2.17 Å and 3 Nd at 2.68 to 3.00 Å, where S had 3 Nd at 2.86 Å and 3 K at 3.20 Å (of which 3 K are now 4.29 to 4.78 Å away), and lies 1.6 Å off the site, and one Nd atom has moved 0.8 Å away from the defect's site. At a charge of 0 the defect has the localised hole. 52% of its orbital is on one P, with 11% on one Nd nearby. The P's 3 bonds to Nd, of 2.80 Å, lengthen by between 0.08 and 0.13 Å, and its 3 bonds to K, of 3.19 Å, lengthen by 0.03 Å.", "At a charge of 0 the defect can capture an electron from the conduction-band bottom, which frees 1.64 eV. The atoms then move, by 2.5 amu^½ Å in mass-weighted distance, and give 0.52 eV to phonons, so the emission peaks at 1.12 eV. Of that relaxation, 0.24 eV is the correction for the cell's size, mostly for the ions' polarisation beyond it. The motion and its forces are only those within the cell. By the forces that set off that motion, the phonons' mean energy is 26 meV, and so the Huang–Rhys factor is 20. That makes the band 0.27 eV wide at half its height in the cold, and 0.40 eV at 300 K. The two states' parabolas cross 0.60 eV up, which is the classical barrier to capture without light. Any error in HSE06's gap passes into these energies. Stiff modes rule the phonons' mean energy, so the Huang–Rhys factor is a lower bound. In our tests in GaN, this method's emission peaks were 0.15 to 0.9 eV too low.", "These numbers aren't settled, and are only for information. Counted from the valence-band top, the runs put the level (+3/0) at 0.72 eV.", "With the Fermi level less than 0.23 eV above the valence-band top, or less than 0.18 eV below the conduction-band bottom, its energy is below zero, so it would form until it had pushed the Fermi level back.", "Only the nearest neighbours are listed, so longer bonds may be left out. HSE06 often makes so wide a gap too narrow, by a few tenths of an eV or, in the widest, by over 2 eV, so levels may lie further from one edge or both than is given, and one just inside the true gap may be missed. The edges' error also passes into the formation energies of charged states, and of those with a shallow or localised carrier.", "The remaining notes are on the crystal's structure and ground state.", "Learned potentials relaxed some other structures of this formula and put them higher, and DFT didn't calculate them, so one may still be lower."]}, "run_times": {"this_property": ["Our DFT code, r²SCAN single point, 2 runs (4 atoms): 9 s (108 k-points) and 13 s (392 k-points) on 4 vCPUs (Intel Xeon).", "Our DFT code, r²SCAN single point with band energies, 3 runs (4 atoms): from 6 s (108 k-points, bands at 8 k-points) to 12 s (196 k-points, bands at 4 k-points) on 4 vCPUs (Intel Xeon), summing to 28 s.", "Our DFT code, HSE06 single point (4 atoms, 108 k-points): 22 s on 16 vCPUs (Intel Xeon).", "Our DFT code, r²SCAN DFPT Γ-point phonons, permittivity and Born charges with their ground state (4 atoms, 108 k-points, 144-point k-mesh for the field's response in a reduced basis, 400-point k-mesh for the sum of the electric susceptibility): 4.4 min on 4 vCPUs (Intel Xeon).", "pydefect, finite-size charge corrections, 31 runs: 2 to 5 s each on 4 vCPUs (Intel Xeon), summing to 88 s.", "Its runs, timed or not, include those on the perfect crystal, and any on an element, but not those behind its hull of competing phases."]}}